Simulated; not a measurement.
{"formula": "BaYF5", "space_group": "C2/c", "property": "surface energy and band edges", "of": {"face": "(1 1 0)", "termination": "F, with Ba at 0.23 Å beneath it as cut"}, "method": {"name": "r²SCAN on a slab, with HSE06 for the band edges that are marked so", "program": "dft", "known_error": "In our tests on ten faces, ionisation energies were on average 0.4 eV off in HSE06 and 0.8 in r²SCAN, and up to 1.1 and 1.7 too low (MgO), and seven faces' affinities 0.3 and 0.4 eV off on average, and up to 0.9 and 1.2; the surface energy is untested."}, "notes": ["The band edges are the crystal's own, and leave out the face's states in the gap.", "The cut breaks 12.2 Ba–F (2.68 to 2.71 Å) and 4.1 Y–F (2.32 Å) bonds per nm², for the two new faces together.", "The slab is bare and stoichiometric. A learned potential (PET-OMat) chose its cut and starting positions, from which r²SCAN relaxed it, with its middle held. A reconstruction may have been missed.", "The remaining notes are on the crystal's structure and ground state.", "The gap of a halide in r²SCAN is typically 25 to 35% too narrow, by our tests."], "caution": "Some of these results are doubtful; see the notes after them.", "values": {"surface_energy_J_per_m2": 0.55, "ionisation_energy_eV": 7.83, "electron_affinity_eV": -0.32, "ionisation_energy_hse06_eV": 8.9, "electron_affinity_hse06_eV": -0.69, "filled_surface_states_above_valence_top_eV": 0.33, "tensile_surface_stress_averaged_over_directions_N_per_m": 0.8, "outer_atoms_move_out_from_slab_middle_A": {"F": -0.19}}, "structure": {"cell": {"a": 4.424, "b": 16.165, "c": 5.865, "beta": 92.67}, "sites": [["Ba", "4e", 0, 0.1726, 0.25], ["Y", "4e", 0, 0.4262, 0.25], ["F", "4e", 0, 0.882, 0.25], ["F", "8f", 0.0112, 0.3162, 0.011], ["F", "8f", 0.227, 0.4655, 0.5934]], "relaxed_in": "r²SCAN", "starting_structure": "a calculated one from the Materials Project", "slab": {"atoms": 70, "thickness_A": 21.3, "surface_cell": {"a": 5.86, "b": 8.38, "gamma": 89.3}}}, "ground_state": {"method": "r²SCAN", "program": "dft", "energy_above_hull_meV_per_atom": 8, "magnetic_order": "none"}, "notes_on_the_results": {"notes": ["The slab's lowest empty level lies 0.7 eV below the crystal's conduction band. It isn't counted as a state of the face, since it is bound by under 0.7 eV, if at all, and so probably spreads into the vacuum.", "The gap is wider than any in our tests, so the band edges may be off by more than in those.", "The remaining notes are on the crystal's structure and ground state.", "Learned potentials relaxed some other structures of this formula and put them higher, and DFT didn't calculate them, so one may still be lower."]}, "run_times": {"this_property": ["The learned potential PET-OMat, first guess at the structure, which DFT may not use (14 atoms): 7 s on 4 vCPUs (AMD EPYC).", "The learned potential PET-OMat, screening and relaxations of candidate slabs, 3 runs (at most 128 atoms): from 52 s (1 face) to 6.7 min (16 faces) on 16 vCPUs, summing to 8.9 min.", "r²SCAN relaxation in a fixed cell, 6 runs (cell with vacuum): from 18 s (42 atoms, 6 k-points, 5 steps) to 48 s (70 atoms, 6 k-points, 6 steps) on 16 vCPUs (Intel Xeon), summing to 2.7 min.", "r²SCAN single point, 6 runs: from 13 s (14 atoms, 60 k-points) to 50 s (28 atoms, 20 k-points, cell with vacuum) on 4 vCPUs (Intel Xeon), summing to 2.9 min.", "r²SCAN single point, 6 runs (cell with vacuum): from 15 s (28 atoms, 15 k-points) to 57 s (70 atoms, 12 k-points) on 16 vCPUs (Intel Xeon), summing to 3.6 min.", "r²SCAN single point with band energies, 3 runs (cell with vacuum): from 75 s (42 atoms, 15 k-points, bands at 35 k-points) to 2.0 min (70 atoms, 12 k-points, bands at 29 k-points) on 16 vCPUs (Intel Xeon), summing to 4.6 min.", "r²SCAN single point with band energies (14 atoms, 36 k-points, bands at 1 k-point): 15 s on 4 vCPUs (Intel Xeon).", "HSE06 single point with band energies (14 atoms, 36 k-points, bands at 5 k-points): 27 s on 16 vCPUs (Intel Xeon).", "HSE06 single point, 3 runs (cell with vacuum): from 32 s (28 atoms, 6 k-points) to 1.7 min (42 atoms, 6 k-points) on 16 vCPUs (Intel Xeon), summing to 3.0 min.", "Together these used 6.4 vCPU-hours.", "These runs were for 3 cuts of its faces together."]}}